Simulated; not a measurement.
{"series": "Splitting the dimer of M(OtBu)2, in the gas", "what_changes": "the central atom, M", "about": "These values are gathered from the members' own records, and the series may have further members that aren't given here. A pair of members is compared in the methods that have both. The methods disagree on it if two put it in opposite orders, each by more than any stated margin, and it's otherwise too close to tell if one is within that margin. Signs are counted likewise. A percentage is null where the mean size is within the margin. Agreement between methods doesn't show that they're right.", "quantities": [{"quantity": "the reaction's enthalpy at 298 K, in kJ/mol", "methods_and_checks": ["Single points, in Gaussian bases, on PBE0-D3(BJ) structures, with shared vibrational and spin–orbit terms. CCSD(T) is in a triple-zeta basis, with MP2's correction to quadruple zeta. A member may never have been made. The check that follows covers only the members that are marked as within it. On 20 measured enthalpies of splitting dimers (halides of Li, Na, K, Al, Ga, In, Sn and Fe, and Al2Me6), ωB97M-V is off by a mean of 5 kJ/mol (3.1%), and passes the marks that were set beforehand."], "members": [{"member": "Be(OtBu)2", "note": "The dimer is bridged by 2 OtBu.", "ωB97M-V": 229.8, "PBE0-D3(BJ)": 232.7, "r²SCAN-D4": 230.1, "ωB97M(2)": 224.3}, {"member": "Mg(OtBu)2", "note": "The dimer is bridged by 2 OtBu.", "ωB97M-V": 299.9, "PBE0-D3(BJ)": 304.2, "r²SCAN-D4": 303.0, "ωB97M(2)": 298.9}, {"member": "Ca(OtBu)2", "note": "The dimer is bridged by 3 OtBu.", "ωB97M-V": 260.8, "PBE0-D3(BJ)": 259.2, "r²SCAN-D4": 263.0, "ωB97M(2)": 260.0}, {"member": "Sr(OtBu)2", "note": "The dimer is bridged by 3 OtBu.", "ωB97M-V": 265.1, "PBE0-D3(BJ)": 256.4, "r²SCAN-D4": 258.3, "ωB97M(2)": 265.5}, {"member": "Ba(OtBu)2", "note": "The dimer is bridged by 3 OtBu.", "ωB97M-V": 231.1, "PBE0-D3(BJ)": 210.8, "r²SCAN-D4": 212.5, "ωB97M(2)": 227.0}, {"member": "Zn(OtBu)2", "note": "The dimer is bridged by 2 OtBu.", "ωB97M-V": 180.0, "PBE0-D3(BJ)": 171.2, "r²SCAN-D4": 169.6, "ωB97M(2)": 177.3}, {"member": "Cd(OtBu)2", "note": "The dimer is bridged by 2 OtBu.", "ωB97M-V": 173.8, "PBE0-D3(BJ)": 157.4, "r²SCAN-D4": 159.0, "ωB97M(2)": 169.8}, {"member": "Ge(OtBu)2", "note": "The dimer is bridged by 2 OtBu.", "ωB97M-V": 108.4, "PBE0-D3(BJ)": 99.5, "r²SCAN-D4": 102.3, "ωB97M(2)": 100.4}, {"member": "Sn(OtBu)2", "note": "The dimer is bridged by 2 OtBu.", "ωB97M-V": 176.7, "PBE0-D3(BJ)": 159.2, "r²SCAN-D4": 165.1, "ωB97M(2)": 168.4}, {"member": "Pb(OtBu)2", "note": "The dimer is bridged by 2 OtBu.", "ωB97M-V": 186.7, "PBE0-D3(BJ)": 170.1, "r²SCAN-D4": 174.6, "ωB97M(2)": 179.0}], "agreement": {"margin": 4.0, "all methods": {"on_each_member's_sign": {"agree": 10, "disagree": 0}, "on_each_pair's_order": {"agree": 40, "disagree": 1, "too_close_to_tell": 4}}, "PBE0-D3(BJ) against ωB97M-V": {"on_each_member's_sign": {"agree": 10, "disagree": 0}, "on_each_pair's_order": {"agree": 40, "disagree": 0, "too_close_to_tell": 5}, "mean_difference": -9.16, "mean_absolute_difference_as_percent_of_the_mean_size": 5.0, "mean_absolute_difference_in_changes_between_members_as_percent_of_their_mean_size": 15.5}, "r²SCAN-D4 against ωB97M-V": {"on_each_member's_sign": {"agree": 10, "disagree": 0}, "on_each_pair's_order": {"agree": 41, "disagree": 1, "too_close_to_tell": 3}, "mean_difference": -7.48, "mean_absolute_difference_as_percent_of_the_mean_size": 4.1, "mean_absolute_difference_in_changes_between_members_as_percent_of_their_mean_size": 13.3}, "ωB97M(2) against ωB97M-V": {"on_each_member's_sign": {"agree": 10, "disagree": 0}, "on_each_pair's_order": {"agree": 41, "disagree": 0, "too_close_to_tell": 4}, "mean_difference": -4.17, "mean_absolute_difference_as_percent_of_the_mean_size": 2.0, "mean_absolute_difference_in_changes_between_members_as_percent_of_their_mean_size": 5.7}}}]}